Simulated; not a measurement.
{"formula": "CrZrSnO6", "space_group": "P4_2nm", "property": "band gap", "method": {"name": "HSE06, without phonons or spin–orbit coupling, but for the values that name the coupling", "program": "dft", "known_error": "In our tests on 44 magnetic insulators of 3d metals, HSE06 missed the measured gap, mostly an edge of absorption, by 0.7 eV on average, and was usually too wide."}, "notes": ["Whether the gap is direct is judged in the zone of the magnetic cell, which is twice as large as the crystal's primitive cell and folds its bands.", "That is with the moments along c, and is only an estimate, since a magnet's band edges may be other states in the two methods.", "The remaining notes are on the crystal's structure and ground state.", "r²SCAN+U can choose the wrong magnetic order, or give one to a crystal that really has none."], "values": {"band_gap_eV": 2.21, "gap_type": "indirect", "least_direct_gap_eV": 2.32, "band_gap_with_spin_orbit_eV": 2.21, "sizes_of_the_largest_moments_within_atomic_spheres_μB": {"Cr": 1.74}}, "structure": {"cell": {"a": 4.687, "c": 9.4}, "sites": [["Cr", "2a", 0, 0, 0], ["Zr", "2a", 0, 0, 0.3301], ["Sn", "2a", 0, 0, 0.6668], ["O", "4c", 0.1878, 0.1878, 0.8427], ["O", "4c", 0.1925, 0.1925, 0.1573], ["O", "4c", 0.2126, 0.2126, 0.5017]], "relaxed_in": "r²SCAN+U (U = 1 eV on Cr)", "starting_structure": "a calculated one from the Alexandria database"}, "ground_state": {"method": "r²SCAN+U", "program": "dft", "energy_above_hull_meV_per_atom": 109, "band_gap_eV": 0.92, "band_gap_with_spin_orbit_eV": 0.92, "magnetic_order": "antiferromagnetic"}, "notes_on_the_results": {"notes": ["Spin–orbit coupling doesn't change the gap in r²SCAN+U on this structure, and so is taken not to change HSE06's."]}, "run_times": {"this_property": ["HSE06 single point with band energies (36 atoms, 32 k-points, bands at 5 k-points, spin-polarised): 2.5 min on 32 vCPUs (AMD EPYC)."]}}